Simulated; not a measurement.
{"formula": "Ba2IrO5", "space_group": "Pnma", "property": "surface energy and band edges", "of": {"face": "(0 0 1)", "termination": "Ba, with O at 0.16 Å beneath it as cut"}, "method": {"name": "r²SCAN on a slab, with HSE06 for the band edges that are marked so", "program": "dft", "known_error": "Magnets with a gap are untested, and on ten faces of other crystals ionisation energies were on average 0.8 eV too low in r²SCAN and 0.4 eV off in HSE06, and up to 1.7 and 1.1 too low."}, "notes": ["The slab was started in the crystal's magnetic order, and no other was tried at the face.", "The moments are sizes, for each element's outermost atoms, however deep those lie. Each is within a sphere whose radius is about 0.4 of its atom's shortest bond, so a change in that bond at the face changes the value by that alone.", "The cut breaks 19.2 Ba–O (2.70 to 2.84 Å) bonds per nm², for the two new faces together.", "The slab's atoms weren't shaken in DFT, so any distortion that orders the orbitals at the face may have been missed. In our tests with a U on six faces whose ions have a choice of orbitals, shaking lowered two surface energies, by 12 and 23%.", "The slab is bare and stoichiometric. A learned potential (PET-OMat) chose its cut and starting positions, from which r²SCAN relaxed it, with its middle held. A reconstruction may have been missed.", "The remaining notes are on the crystal's structure and ground state.", "With spin–orbit coupling a gap in r²SCAN is usually too narrow, so it needn't be nearer the real one than the gap without.", "The magnetic orders were compared without spin–orbit coupling, which is strong on Ir, and can change which is lowest.", "r²SCAN can choose the wrong magnetic order, or give one to a crystal that really has none."], "caution": "The crystal's structure or ground state is in some doubt; see the notes after the results.", "values": {"surface_energy_J_per_m2": 0.47, "ionisation_energy_eV": 3.47, "electron_affinity_eV": 2.63, "ionisation_energy_hse06_eV": 4.37, "electron_affinity_hse06_eV": 2.36, "gap_at_face_eV": 0.84, "tensile_surface_stress_averaged_over_directions_N_per_m": 0.7, "outer_atoms_move_out_from_slab_middle_A": {"Ba": -0.16}, "moment_within_spheres_of_topmost_atoms_μB": {"Ir": 1.02}, "their_moment_within_spheres_in_the_crystal_μB": {"Ir": 1.02}}, "structure": {"cell": {"a": 7.348, "b": 5.684, "c": 11.553}, "sites": [["Ba", "4c", 0.0165, 0.25, 0.2128], ["Ba", "4c", 0.3358, 0.25, 0.9202], ["Ir", "4c", 0.3307, 0.25, 0.5637], ["O", "4a", 0, 0, 0], ["O", "4c", 0.2077, 0.25, 0.4127], ["O", "4c", 0.4752, 0.25, 0.6985], ["O", "8d", 0.1803, 0.0092, 0.6182]], "relaxed_in": "r²SCAN", "starting_structure": "a calculated one from the Alexandria database", "slab": {"atoms": 64, "thickness_A": 23.1, "surface_cell": {"a": 5.68, "b": 7.35, "gamma": 90.0}}}, "ground_state": {"method": "r²SCAN", "program": "dft", "energy_above_hull_meV_per_atom": 0, "magnetic_order": "antiferromagnetic"}, "notes_on_the_results": {"notes": ["The values leave out spin–orbit coupling, which takes the crystal's gap from 0.84 to 0.63 eV, and can move both band edges.", "The remaining notes are on the crystal's structure and ground state.", "The ground state's band edges weren't searched for again with spin–orbit coupling, so its gap with that may be too wide.", "Without a U, the gap in r²SCAN of a compound with moments on an open d shell can be several times too narrow."]}, "run_times": {"this_property": ["The learned potential PET-OMat, first guess at the structure, which DFT may not use (32 atoms): 8 s on 4 vCPUs (AMD EPYC).", "The learned potential PET-OMat, screening and relaxations of candidate slabs, 4 runs: from 2.6 min (at most 96 atoms, 1 face) to 7.8 min (at most 96 atoms, 11 faces) on 16 vCPUs, summing to 18 min.", "r²SCAN relaxation in a fixed cell (32 atoms, 12 k-points, spin-polarised, cell with vacuum, 5 steps): 3.1 min on 4 vCPUs (AMD EPYC).", "r²SCAN relaxation in a fixed cell, 7 runs (spin-polarised, cell with vacuum): from 1.9 min (64 atoms, 12 k-points, 5 steps) to 4.8 min (96 atoms, 8 k-points, 6 steps) on 16 vCPUs (AMD EPYC), summing to 24 min.", "r²SCAN single point, 4 runs (32 atoms, spin-polarised): from 68 s (9 k-points, cell with vacuum) to 2.4 min (90 k-points) on 4 vCPUs, summing to 6.5 min.", "r²SCAN single point, 11 runs (spin-polarised): from 23 s (32 atoms, 75 k-points) to 5.5 min (96 atoms, 15 k-points, cell with vacuum) on 16 vCPUs, summing to 25 min.", "r²SCAN single point with band energies, 5 runs (spin-polarised): from 41 s (32 atoms, 60 k-points, bands at 1 k-point) to 9.7 min (96 atoms, 15 k-points, bands at 22 k-points, cell with vacuum) on 16 vCPUs (AMD EPYC), summing to 28 min.", "r²SCAN single point with band energies (32 atoms, 18 k-points, bands at 1 k-point, spin-polarised): 38 s on 4 vCPUs (AMD EPYC).", "HSE06 single point with band energies (32 atoms, 18 k-points, bands at 5 k-points, spin-polarised): 2.1 min on 16 vCPUs (AMD EPYC).", "HSE06 single point (32 atoms, 9 k-points, spin-polarised, cell with vacuum): 28 min on 16 vCPUs (AMD EPYC).", "HSE06 single point, 3 runs (64 atoms, 6 k-points, spin-polarised, cell with vacuum): 57 to 87 min each on 32 vCPUs (AMD EPYC), summing to 3.7 h.", "Together these used 152 vCPU-hours.", "These runs were for 4 cuts of its faces together."]}}